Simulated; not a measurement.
{"material": "amorphous Si₀.₉Ge₀.₁O₂ on 4H-SiC", "family": "amorphous insulators on GaN and silicon carbide", "design": {"channel": "4H-SiC", "host": "Si", "guest": "Ge", "share": 0.1, "nitrogen": 0}, "what": "one cell of amorphous Si₀.₉Ge₀.₁O₂", "formula": "Ge4O78Si35", "method": "Quenched from the melt with the learned potential PET-MAD, which also gave the vibrations, and relaxed with its cell in r²SCAN (our DFT code). The gap with vibrations is from one snapshot, so its difference from the gap at rest is noisy. A gap is at Γ. It passes over one filled level for every 20 anions, and up to as many empty ones that are spread over fewer than ten atoms. The optical permittivity is from r²SCAN in VASP.", "check_against_measurements": {"summary": "Barriers for holes were compared with 18 photoemission values from three groups, mostly of simple oxides on GaN. A change of insulator within one group's values was 0.63 eV off, against 1.03 eV for predicting no change, but among the metal oxides alone it was hardly better than predicting no change. Barriers for electrons failed the same check (1.6 eV off, no better than no change), and oxynitrides, the interface's own dipole and the other properties are unchecked.", "properties": {"barrier for holes": {"bar": "missed, with an error in a change of 0.63 eV, where 0.5 was allowed and predicting no change gives 1.03", "least_change_taken_as_resolved": "0.65 eV"}}, "failed": {"barrier for electrons": "an error in a change of 1.63 eV, against a bar of 0.50 and 1.60 for predicting no change"}}, "known_limit": "Against 12 measured cases on GaN and SiC, ten of this method's conduction edges were within about 0.8 eV, as often high as low. MgO's was about 3 eV too low, and that of an oxide of Al and Ti 1.5 eV too high. So a change in the barrier for electrons between insulators was no better than predicting none.", "caveats": ["By our own rule, a cell is partly crystallised if its cations' strongest Bragg peak is over half a perfect crystal's. Glassy ones have 0.15 to 0.4 of it, and some lie between.", "The hybrid's gaps of these glasses can miss those of real films by about 2 eV either way. Silica's is 9.9 eV against a measured 8.9 (Afanas'ev and Stesmans, 2000), and MgO's barriers on GaN are 2.3 eV for holes and 0.1 for electrons, against a measured 1.2 and 2.8 (Supardan and colleagues, 2019)."], "quench_ps": 13.8, "partly_crystallised": false, "density_g_cm3": 2.464, "optical_permittivity_zz": 2.214, "gap_ev": {"r2scan": 5.217, "hse06": 6.432, "dielectric_dependent_pbe0": 9.408, "dielectric_dependent_pbe0_with_vibrations": 9.111}, "cations": {"Ge": {"anions_around": 4.25, "median_bond_angstrom": 1.749}, "Si": {"anions_around": 4.0, "median_bond_angstrom": 1.62}}, "largest_force_left_ev_angstrom": 0.041, "structure_from_learned_potential": {"lattice_angstrom": [[11.943, 0.0, 0.0], [0.0, 11.943, 0.0], [0.0, 0.0, 11.943]], "sites_fractional": [["O", 0.9895, 0.1196, 0.9274], ["O", 0.4052, 0.0283, 0.7231], ["O", 0.1659, 0.006, 0.9964], ["O", 0.9528, 0.4935, 0.2695], ["O", 0.8744, 0.5387, 0.6784], ["O", 0.6054, 0.1059, 0.292], ["O", 0.0761, 0.8162, 0.0639], ["Si", 0.3441, 0.3673, 0.8474], ["O", 0.6562, 0.345, 0.2615], ["O", 0.9749, 0.8874, 0.2814], ["O", 0.5439, 0.193, 0.6602], ["O", 0.3058, 0.7294, 0.4383], ["O", 0.5507, 0.1, 0.8634], ["O", 0.2716, 0.6489, 0.6382], ["Si", 0.2926, 0.6802, 0.0752], ["O", 0.3874, 0.6045, 0.023], ["Si", 0.336, 0.5274, 0.6439], ["Si", 0.318, 0.7585, 0.572], ["O", 0.8218, 0.6455, 0.3664], ["O", 0.4437, 0.8106, 0.6101], ["O", 0.0087, 0.0599, 0.1414], ["Si", 0.3695, 0.1171, 0.4631], ["O", 0.7828, 0.7926, 0.55], ["Si", 0.6571, 0.65, 0.0923], ["Si", 0.9172, 0.9882, 0.2107], ["O", 0.7077, 0.5414, 0.159], ["Si", 0.7773, 0.8698, 0.018], ["O", 0.9091, 0.9756, 0.5129], ["O", 0.7695, 0.1035, 0.8911], ["Si", 0.1724, 0.0547, 0.4247], ["Si", 0.1916, 0.3421, 0.0564], ["Si", 0.9855, 0.4884, 0.1376], ["O", 0.1491, 0.9232, 0.4182], ["O", 0.9104, 0.158, 0.7266], ["O", 0.4371, 0.0411, 0.1503], ["O", 0.2435, 0.1201, 0.522], ["Ge", 0.7177, 0.7057, 0.4518], ["O", 0.3019, 0.4474, 0.7461], ["O", 0.5947, 0.5984, 0.9816], ["O", 0.5724, 0.4004, 0.5855], ["Si", 0.0563, 0.8329, 0.3737], ["O", 0.8079, 0.5024, 0.8934], ["Si", 0.5878, 0.5297, 0.6193], ["O", 0.235, 0.3606, 0.9287], ["O", 0.8999, 0.4081, 0.0736], ["Ge", 0.3529, 0.9653, 0.2393], ["O", 0.8234, 0.448, 0.4672], ["O", 0.9943, 0.784, 0.4832], ["O", 0.4336, 0.8562, 0.2924], ["Si", 0.6525, 0.0622, 0.9427], ["Si", 0.2922, 0.4448, 0.4022], ["Si", 0.6461, 0.4167, 0.1487], ["Ge", 0.9108, 0.7808, 0.8195], ["O", 0.2087, 0.5445, 0.3669], ["O", 0.1368, 0.2181, 0.062], ["O", 0.1194, 0.7314, 0.3146], ["O", 0.6529, 0.2409, 0.4608], ["Si", 0.3897, 0.9387, 0.6221], ["O", 0.4513, 0.4305, 0.9042], ["O", 0.0198, 0.7021, 0.8797], ["Si", 0.9056, 0.849, 0.5628], ["Si", 0.3614, 0.3435, 0.2491], ["O", 0.0548, 0.1139, 0.4038], ["O", 0.4592, 0.2545, 0.2366], ["O", 0.5652, 0.7105, 0.1743], ["O", 0.2981, 0.6765, 0.2113], ["Si", 0.5619, 0.8167, 0.2585], ["Si", 0.7845, 0.5661, 0.7768], ["O", 0.3044, 0.3538, 0.1284], ["O", 0.7494, 0.7423, 0.0559], ["O", 0.4441, 0.2217, 0.4422], ["O", 0.8626, 0.2968, 0.8901], ["O", 0.615, 0.9202, 0.1898], ["Si", 0.8833, 0.1675, 0.8595], ["O", 0.2981, 0.0644, 0.3445], ["Si", 0.1888, 0.8924, 0.0663], ["O", 0.9556, 0.3474, 0.6204], ["Si", 0.0587, 0.6911, 0.01], ["O", 0.2567, 0.3249, 0.3437], ["O", 0.2199, 0.9311, 0.1942], ["Si", 0.8143, 0.3921, 0.9715], ["O", 0.6292, 0.11, 0.068], ["O", 0.8767, 0.8752, 0.9247], ["O", 0.864, 0.0665, 0.3099], ["O", 0.3128, 0.451, 0.5341], ["O", 0.5166, 0.4457, 0.1141], ["Si", 0.4863, 0.5167, 0.0021], ["O", 0.7926, 0.6992, 0.7993], ["O", 0.6676, 0.9275, 0.9605], ["Si", 0.8712, 0.2404, 0.6259], ["O", 0.6369, 0.6066, 0.5195], ["Si", 0.2383, 0.6711, 0.3336], ["O", 0.8266, 0.9404, 0.1236], ["O", 0.1063, 0.4324, 0.1113], ["O", 0.9771, 0.6145, 0.0858], ["O", 0.3851, 0.2422, 0.8065], ["O", 0.8743, 0.1844, 0.5036], ["O", 0.2626, 0.8816, 0.6091], ["Si", 0.5737, 0.0494, 0.175], ["Si", 0.4707, 0.1439, 0.7632], ["Si", 0.9145, 0.4664, 0.5716], ["Si", 0.8982, 0.5337, 0.386], ["O", 0.63, 0.7892, 0.3715], ["Ge", 0.5712, 0.2422, 0.3378], ["O", 0.4635, 0.57, 0.6508], ["O", 0.698, 0.36, 0.0337], ["O", 0.2954, 0.8126, 0.0335], ["O", 0.4037, 0.4556, 0.3205], ["O", 0.7445, 0.2798, 0.6531], ["O", 0.1796, 0.6317, 0.0182], ["Si", 0.9223, 0.0836, 0.4316], ["Si", 0.0742, 0.1031, 0.0306], ["O", 0.9949, 0.5408, 0.4876], ["O", 0.4315, 0.0074, 0.5111], ["Si", 0.6248, 0.2763, 0.5871], ["O", 0.9444, 0.8464, 0.6934], ["O", 0.6618, 0.5369, 0.7317]]}, "structure_after_r2scan": {"lattice_angstrom": [[12.184, -0.13, 0.123], [-0.13, 11.93, 0.026], [0.123, 0.026, 11.69]], "sites_fractional": [["O", 0.9886, 0.1111, 0.9222], ["O", 0.4098, 0.0224, 0.7266], ["O", 0.1685, 0.0056, 0.9887], ["O", 0.9608, 0.4998, 0.2711], ["O", 0.8676, 0.5484, 0.6801], ["O", 0.5938, 0.1037, 0.2977], ["O", 0.0841, 0.8134, 0.0602], ["Si", 0.3483, 0.3608, 0.8439], ["O", 0.6443, 0.347, 0.2663], ["O", 0.9733, 0.8866, 0.2852], ["O", 0.5517, 0.1889, 0.6663], ["O", 0.2974, 0.7271, 0.4367], ["O", 0.5533, 0.0925, 0.8687], ["O", 0.2786, 0.6448, 0.6433], ["Si", 0.2909, 0.6807, 0.065], ["O", 0.3854, 0.6013, 0.0221], ["Si", 0.3436, 0.5258, 0.6399], ["Si", 0.317, 0.7564, 0.5717], ["O", 0.8256, 0.6524, 0.3642], ["O", 0.4417, 0.81, 0.602], ["O", 0.0118, 0.0505, 0.1377], ["Si", 0.3658, 0.1191, 0.4637], ["O", 0.7801, 0.803, 0.5466], ["Si", 0.6492, 0.6501, 0.0955], ["Si", 0.9181, 0.9863, 0.2132], ["O", 0.6972, 0.5417, 0.1619], ["Si", 0.7761, 0.8688, 0.0259], ["O", 0.9109, 0.9861, 0.5177], ["O", 0.7707, 0.1017, 0.8862], ["Si", 0.1733, 0.0566, 0.424], ["Si", 0.1897, 0.3374, 0.0516], ["Si", 0.9901, 0.4877, 0.136], ["O", 0.1483, 0.9251, 0.418], ["O", 0.9134, 0.1637, 0.7234], ["O", 0.4407, 0.0361, 0.1451], ["O", 0.242, 0.1197, 0.5245], ["Ge", 0.7203, 0.7087, 0.4508], ["O", 0.3108, 0.4352, 0.7365], ["O", 0.5908, 0.6007, 0.9804], ["O", 0.5783, 0.3982, 0.5927], ["Si", 0.0545, 0.8344, 0.3768], ["O", 0.8077, 0.4978, 0.8966], ["Si", 0.5918, 0.5286, 0.6237], ["O", 0.2366, 0.3564, 0.922], ["O", 0.8975, 0.4094, 0.0816], ["Ge", 0.3546, 0.9629, 0.2385], ["O", 0.8282, 0.4533, 0.4673], ["O", 0.9907, 0.7911, 0.4909], ["O", 0.4309, 0.8553, 0.2972], ["Si", 0.6566, 0.0587, 0.9437], ["Si", 0.2896, 0.4471, 0.393], ["Si", 0.6391, 0.4159, 0.1493], ["Ge", 0.9077, 0.7822, 0.8249], ["O", 0.2028, 0.5413, 0.3606], ["O", 0.131, 0.2149, 0.0563], ["O", 0.113, 0.7302, 0.3189], ["O", 0.6508, 0.2376, 0.4621], ["Si", 0.3896, 0.9362, 0.6219], ["O", 0.4506, 0.431, 0.8986], ["O", 0.0195, 0.7055, 0.8719], ["Si", 0.901, 0.8584, 0.5656], ["Si", 0.3598, 0.3393, 0.2436], ["O", 0.0605, 0.1172, 0.4014], ["O", 0.4544, 0.2507, 0.2373], ["O", 0.5558, 0.7085, 0.1766], ["O", 0.2866, 0.681, 0.2043], ["Si", 0.5564, 0.8144, 0.2629], ["Si", 0.7799, 0.5682, 0.7839], ["O", 0.3005, 0.3431, 0.123], ["O", 0.7446, 0.7416, 0.0647], ["O", 0.4412, 0.2259, 0.4492], ["O", 0.8686, 0.2928, 0.8995], ["O", 0.6123, 0.9183, 0.1932], ["Si", 0.8858, 0.1657, 0.8595], ["O", 0.2989, 0.066, 0.342], ["Si", 0.1943, 0.8922, 0.0592], ["O", 0.955, 0.3597, 0.6257], ["Si", 0.0644, 0.6908, 0.0011], ["O", 0.2575, 0.3221, 0.3438], ["O", 0.2252, 0.9299, 0.1895], ["Si", 0.8158, 0.3887, 0.9777], ["O", 0.6359, 0.1083, 0.0713], ["O", 0.8795, 0.8731, 0.9358], ["O", 0.8707, 0.0713, 0.3101], ["O", 0.3197, 0.4584, 0.5239], ["O", 0.5139, 0.4402, 0.1088], ["Si", 0.4838, 0.5166, 0.999], ["O", 0.7896, 0.7003, 0.8119], ["O", 0.6721, 0.9246, 0.963], ["Si", 0.8746, 0.2489, 0.6251], ["O", 0.6481, 0.6036, 0.5228], ["Si", 0.2294, 0.6709, 0.331], ["O", 0.8221, 0.94, 0.1334], ["O", 0.1064, 0.4289, 0.1055], ["O", 0.9847, 0.612, 0.0797], ["O", 0.3909, 0.2346, 0.8118], ["O", 0.884, 0.1975, 0.4986], ["O", 0.2641, 0.8777, 0.614], ["Si", 0.5728, 0.0466, 0.177], ["Si", 0.4756, 0.1375, 0.7687], ["Si", 0.9137, 0.4766, 0.5744], ["Si", 0.9015, 0.5431, 0.386], ["O", 0.6258, 0.784, 0.3742], ["Ge", 0.5637, 0.2408, 0.3424], ["O", 0.4688, 0.5698, 0.6471], ["O", 0.699, 0.3562, 0.0386], ["O", 0.2979, 0.8135, 0.0218], ["O", 0.3961, 0.4597, 0.3043], ["O", 0.749, 0.2821, 0.6536], ["O", 0.1829, 0.6322, 0.0013], ["Si", 0.9286, 0.0919, 0.4317], ["Si", 0.0744, 0.0969, 0.0237], ["O", 0.9932, 0.5552, 0.4903], ["O", 0.4265, 0.0098, 0.5092], ["Si", 0.6303, 0.2751, 0.5912], ["O", 0.9334, 0.8563, 0.6991], ["O", 0.6587, 0.539, 0.7409]]}, "run_times": ["r²SCAN and HSE06 on the channel's crystal in our DFT code (8 atoms): 8 s on 16 vCPUs (Intel Xeon).", "melt, quench and vibrations of the glass with PET-MAD, 6 runs (117 atoms): 914 to 1,904 s each on 4 vCPUs (AMD EPYC, Intel Xeon).", "r²SCAN relaxation of the glass in our DFT code, 6 runs (117 atoms): 102 to 720 s each on 16 vCPUs (AMD EPYC, Intel Xeon).", "levels of the glass in our DFT code, once with HSE06 and twice with dielectric-dependent PBE0, 6 runs (117 atoms): 226 to 558 s each on 16 vCPUs (AMD EPYC, Intel Xeon).", "melt and quench of the insulator on the channel with PET-MAD, 10 runs (288 atoms): 1,011 to 1,777 s each on 16 vCPUs (AMD EPYC).", "r²SCAN relaxation of the stack in our DFT code, 10 runs (384 atoms): 192 to 573 s each on 16 vCPUs (Intel Xeon)."]}